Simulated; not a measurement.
{"formula": "LiLa4CuO8", "space_group": "Cmmm", "property": "Seebeck coefficient against doping and temperature", "of": {"carriers": "holes"}, "method": {"name": "Boltzmann equation at a constant relaxation time, on HSE06's bands with spin–orbit coupling", "program": "The DFT code and BoltzTraP2 26.3.1", "known_error": "In our only tests with gaps over 1 eV in r²SCAN, on three oxides and TiCoSb, whose gaps reach 2.2 eV, it fell short of all 14 measured coefficients, typically by a third. Our tests had bands that were fitted to HSE06's levels at fewer k-points."}, "notes": ["Each mass is that of one parabolic band with as many holes and the same conductivity or Seebeck coefficient.", "The values without an axis are for grains of all orientations side by side.", "While one sign of carrier conducts, the coefficient depends on how the relaxation time changes with energy, and not on its length. The second set of values has scattering in proportion to the density of states, which in doped crystals missed measurements by more, nearly always falling short, and sometimes had the wrong sign.", "Doping only moves the Fermi level in the static crystal's bands, which is crude at 10²¹ per cm³. Phonon drag and polarons are left out, and whether the crystal can be so doped or so heated isn't calculated.", "The remaining notes are on the crystal's structure and ground state.", "In our tests on oxides and fluorides of Cu or Ag that is beyond divalent, the gap in r²SCAN was typically 45 to 65% narrower than HSE06's, which may itself be too wide."], "caution": "Some of these results are doubtful; see the notes after them.", "values": {"net_doping_per_cm3": [1e+18, 1e+19, 1e+20, 1e+21], "seebeck_coefficient_microvolt_per_K": {"300 K": [668, 470, 274, 101], "600 K": [747, 549, 351, 161], "900 K": [794, 596, 398, 204]}, "seebeck_coefficient_with_scattering_by_density_of_states_microvolt_per_K": {"300 K": [619, 421, 226, 53], "600 K": [700, 502, 304, 116], "900 K": [754, 556, 358, 168]}, "seebeck_coefficient_by_axis_microvolt_per_K": {"a": {"300 K": [653, 455, 260, 100], "600 K": [746, 548, 350, 165], "900 K": [802, 604, 406, 216]}, "b": {"300 K": [668, 470, 274, 96], "600 K": [741, 542, 344, 151], "900 K": [781, 582, 384, 188]}, "c": {"300 K": [706, 508, 313, 138], "600 K": [794, 595, 398, 205], "900 K": [848, 649, 452, 258]}}, "conductivity_over_relaxation_time_1e18_per_ohm_m_s": {"300 K": [0.014, 0.14, 1.4, 12], "600 K": [0.01, 0.1, 1.0, 8.6], "900 K": [0.0075, 0.075, 0.74, 6.7]}, "conductivity_over_relaxation_time_by_axis_1e18_per_ohm_m_s": {"a": {"300 K": [0.009, 0.09, 0.86, 6.4], "600 K": [0.0059, 0.059, 0.58, 4.9], "900 K": [0.0044, 0.044, 0.44, 3.9]}, "b": {"300 K": [0.031, 0.31, 3.1, 25], "600 K": [0.021, 0.21, 2.1, 18], "900 K": [0.015, 0.15, 1.5, 13]}, "c": {"300 K": [0.0033, 0.033, 0.33, 3.6], "600 K": [0.0033, 0.033, 0.33, 3.2], "900 K": [0.003, 0.03, 0.3, 3.0]}}, "fermi_level_below_the_valence_band_top_eV": {"300 K": [-0.14, -0.08, -0.02, 0.07], "600 K": [-0.34, -0.22, -0.1, 0.03], "900 K": [-0.57, -0.39, -0.21, -0.02]}, "conductivity_mass_in_electron_masses": {"300 K": [1.9, 1.9, 2.0, 2.4], "600 K": [2.8, 2.8, 2.8, 3.3], "900 K": [3.8, 3.8, 3.8, 4.2]}, "seebeck_mass_in_electron_masses": {"300 K": [3.9, 3.9, 3.8, 3.6], "600 K": [3.6, 3.6, 3.6, 3.4], "900 K": [3.4, 3.4, 3.4, 3.3]}, "highest_power_factor_over_relaxation_time_1e10_W_per_m_K2_s": {"300 K": 14, "600 K": 23, "900 K": 28}, "doping_at_that_power_factor_per_cm3": {"300 K": 4e+20, "600 K": 8e+20, "900 K": 1e+21}, "seebeck_coefficient_at_that_power_factor_microvolt_per_K": {"300 K": 162, "600 K": 182, "900 K": 204}, "gap_of_these_bands_eV": 2.64}, "structure": {"cell": {"a": 5.267, "b": 13.195, "c": 5.259}, "sites": [["Li", "2a", 0, 0, 0], ["La", "4i", 0, 0.3609, 0], ["La", "4j", 0, 0.1377, 0.5], ["Cu", "2c", 0.5, 0, 0.5], ["O", "4i", 0, 0.1785, 0], ["O", "4j", 0, 0.3149, 0.5], ["O", "8o", 0.2578, 0, 0.2561]], "relaxed_in": "r²SCAN", "starting_structure": "a measured one from the Crystallography Open Database"}, "ground_state": {"method": "r²SCAN", "program": "dft", "energy_above_hull_meV_per_atom": 0, "magnetic_order": "none"}, "notes_on_the_results": {"notes": ["HSE06's levels were calculated at every k-point. A rough fit to them, from r²SCAN's bands, served only to choose the first of those k-points.", "The bands have a gap of 2.64 eV, against a gap of 1.14 eV in r²SCAN with spin–orbit coupling. HSE06 places f bands only roughly, so these results would be unreliable if the narrow f bands of La lay near a band edge, which this calculation doesn't tell.", "Within 0.3 eV of their top, the valence bands have maxima at a point near k = (0.19, 1, 0.5) (2 valleys), at Γ (one valley, 0.10 eV lower) and at a point near k = (0.17, 0, 0) (2 valleys, 0.26 eV lower). Here k is in the reciprocal axes of the conventional cell. Valleys with a barrier of under 15 meV between them count as one. Where two bands cross, the interpolation can make the crossing look like a valley.", "The sums count the calculated bands' states within 1.2 eV of the band edges, with BoltzTraP2's limit on the Fermi function's argument (fd._FD_XMAX) set to 60. For the second set, our script finds the mean squared velocity at each energy in bins of 0.005 meV, on up to eight randomly shifted k-meshes.", "BoltzTraP2 interpolated the bands from 201 k-points that symmetry leaves distinct, and misses further points near the edges by about 1 meV. As a check, the sums were repeated with those further points in the interpolation, with other random shifts. That changes the given tables of Seebeck coefficients and conductivities by 1% or less, with a coefficient's size taken as at least 86 μV/K and at most 500.", "The highest power factor is sought among the dopings of 10¹⁷ to 10²¹ per cm³ that give the coefficient the carriers' own sign, and leave the Fermi level within 0.5 eV of the gap. At 900 K it is still rising at one of those limits.", "The remaining notes are on the crystal's structure and ground state.", "Learned potentials relaxed some other structures of this formula and put them higher, and DFT didn't calculate them, so one may still be lower."]}, "run_times": {"this_property": ["r²SCAN+SOC single point with band energies, 6 runs (14 atoms, 75 k-points): from 10 s (bands at 10 k-points) to 27 s (bands at 81 k-points) on 16 vCPUs (AMD EPYC), summing to 2.0 min.", "Gaussian-process model of a hybrid's correction to the bands, 4 runs: 1 to 2 s each on 4 vCPUs (Intel Xeon), summing to 5 s.", "HSE06+SOC single point with band energies, 3 runs (14 atoms, 24 k-points, light settings): from 76 s (bands at 12 k-points) to 1.9 min (bands at 18 k-points) on 16 vCPUs (AMD EPYC), summing to 4.6 min.", "HSE06+SOC single point with band energies, 3 runs (14 atoms, 24 k-points, light settings): from 4.6 min (bands at 32 k-points) to 19 min (bands at 114 k-points) on 16 vCPUs (Intel Xeon), summing to 39 min.", "BoltzTraP2, band interpolation and Boltzmann transport, 2 runs (14 atoms, 12 bands): 19 s (201 irreducible k-points) and 27 s (241 irreducible k-points) on 4 vCPUs (AMD EPYC).", "BoltzTraP2, band interpolation and search for valleys (14 atoms, 12 bands, 201 irreducible k-points): 5 s on 4 vCPUs (AMD EPYC).", "Together these used 12 vCPU-hours."]}}